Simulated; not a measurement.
{"formula": "Ti2MnAu", "space_group": "P4/mmm", "property": "magnetocrystalline anisotropy and orbital moments", "method": {"name": "r²SCAN with spin–orbit coupling, in the projected form, by second variation, summed by tetrahedra", "program": "dft", "known_error": "On 20 ferromagnetic metals in our tests, given their measured structures and orders, it had the measured easy direction for 16 and the anisotropy constant within a factor of two for 10, but another order can reverse its sign. r²SCAN has no unique form for spins that can tilt. On 60 random magnets with small cells, in the DFT code but with smearing, older PAW data and coarser k-meshes, the spin–orbit part in its multicollinear form, which we trust less, differed from the projected form's by a median of 21%, and had the other sign for 6. In the projected form, second variation came within 10% of self-consistent runs for 56 of the 58 of those that had both."}, "notes": ["With so heavy an element, second variation can be a third off a self-consistent result.", "The anisotropy is for 0 K, and includes the dipolar energy. We haven't tested the orbital moments against measurements.", "The remaining notes are on the crystal's structure and ground state.", "r²SCAN can give a metal moments that are too large, or that the real one lacks, and can choose the wrong order."], "structure": {"cell": {"a": 2.986, "c": 7.286}, "sites": [["Ti", "2g", 0, 0, 0.2377], ["Mn", "1c", 0.5, 0.5, 0], ["Au", "1d", 0.5, 0.5, 0.5]], "relaxed_in": "r²SCAN", "starting_structure": "a calculated one from the Open Quantum Materials Database"}, "values": {"anisotropy_constant_MJ_per_m3": 2.5, "anisotropy_energy_meV_per_magnetic_atom": 1.0, "easy_axis": "c", "direction_is_clear_of_the_k_point_error": true, "orbital_moments_μB": {"spins along c": {"Ti": 0.002, "Mn": 0.011}, "spins along a": {"Ti": -0.011, "Mn": 0.008}}}, "ground_state": {"method": "r²SCAN", "program": "dft", "energy_above_hull_meV_per_atom": 48, "magnetic_order": "antiferromagnetic"}, "notes_on_the_results": {"notes": ["In the calculated order, spins are parallel out to 6.68 Å, and opposed in all of the Mn–Mn pairs at 7.29 Å and in all at 7.87 Å. The real crystal's pattern can be another.", "Spin–orbit coupling is added to the collinear state by second variation. In r²SCAN the spin moments within atomic spheres are Ti ±0.87, Mn ±3.41 μB. The magnetic atoms are taken to be those of Mn.", "The easy axis is c. Spins at right angles to it, along a, cost 1.02 meV per magnetic atom more, so K = 2.50 MJ/m³, to within about 0.21 from the k-points and how they are summed.", "In meV per magnetic atom, the energy along a less that along c is made of +0.97 from spin–orbit coupling in second variation with smearing, +0.17 from removing the smearing and −0.12 from the dipolar fields between the atoms (without a sample's shape). Half the change in each element's spin–orbit energy is Ti −0.07, Mn −0.01, Au +0.75. That splits what two elements cause together equally between them, and would add up to the first part if second order were exact.", "Orbital moments are means over a site's atoms, projected on orthogonalised (Löwdin) atomic orbitals, in second variation, and positive where parallel to the atom's spin.", "The dipolar part is summed over the spin density of the run without spin–orbit coupling. It leaves out each atom's field on itself, taking an atom to be all the points that lie nearest to it. With touching spheres as the atoms, it would be −0.13 meV per magnetic atom, in place of −0.12.", "In its projected form, r²SCAN sees the spin density only along the direction that is being tested, so a tilt of the spins away from that direction has no exchange field.", "The finest k-mesh has 13,689 points. The directions' energies are summed on it by tetrahedra, which have no smearing but converge more slowly with the k-mesh. The density, the spin and orbital moments and the elements' shares have a Gaussian smearing of 0.1 eV. The PAW data and the cutoff, of 528 eV, are the defaults of the DFT code."]}, "run_times": {"this_property": ["r²SCAN single point (8 atoms, 507 k-points, spin-polarised): 42 s on 4 vCPUs (Intel Xeon).", "NumPy and SciPy, dipolar sum over the spin density: 6 s on 4 vCPUs (Intel Xeon).", "r²SCAN single point with force-theorem magnetic anisotropy, continued from the converged state, 2 runs (8 atoms, 507 k-points, spin-polarised): 6.8 min (4,056-point k-mesh for the non-self-consistent bands) and 14 min (13,689-point k-mesh for the non-self-consistent bands) on 4 vCPUs (Intel Xeon).", "Together these used 85 vCPU-minutes."]}}